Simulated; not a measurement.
{"formula": "Zr2Mn3Fe", "space_group": "C2", "property": "orbital make-up of the electronic states", "method": {"name": "r²SCAN, with Löwdin's projections of the states", "program": "our DFT code", "known_error": "In our tests on 61 crystals, our DFT code and VASP agreed within 0.05 eV on a centre and 1 point on a share nine times in ten, but another choice of orbitals often changes a share by 10 to 60% of itself, and typically moves a centre by 0.1 eV, or by 0.3 for an early metal's d and 0.7 for a metal's p."}, "notes": ["Our DFT code projects the states on free atoms' orbitals, made orthogonal by Löwdin's method, and our own script averages over energy, so counts and shares are approximate.", "A shell's centre is the mean energy of the middle 80% of its filled states, over all its element's atoms, and its marks are the means around their 10% and 90% points. Its count includes its share of the bonds, so a formally empty shell has one too.", "Energies are from the Fermi level, and states are counted down to −12 eV, or −17 for Zr 4d. A shell may have gaps between its marks, so its centre is a mean and needn't be a level. Weight in a distant band can pull a mark far out, and the centre too.", "Densities of states are of both spins, and are converged to about 5%, except beside narrow peaks and in dips. Those at the Fermi level are averaged over about 0.1 eV, so beside a steep edge they take in its tail.", "The rest of the states lies in shells that aren't named, such as most elements' outer s, or in no orbital, as between the atoms. Most metals' empty p shells aren't projected on, so their neighbours' counts and shares take in part of that weight.", "The remaining notes are on the crystal's structure and ground state.", "r²SCAN puts the magnetic metals Cr, Fe and Co too low in energy beside many of their compounds, so one that has been made can seem unstable, most of all where that element is among its competing phases.", "r²SCAN can give a metal moments that are too large, or that the real one lacks, and can choose the wrong order.", "r²SCAN's large moments on Mn made several metals' volumes over 5% too large in our tests."], "caution": "The crystal's structure or ground state is in some doubt; see the notes after the results.", "structure": {"cell": {"a": 8.918, "b": 5.068, "c": 5.146, "beta": 124.9}, "sites": [["Zr", "4c", 0.1272, 0, 0.8762], ["Mn", "2a", 0, 0.4843, 0], ["Mn", "4c", 0.2473, 0.7112, 0.496], ["Fe", "2b", 0, 0.4713, 0.5]], "relaxed_in": "r²SCAN", "starting_structure": "a calculated one from the Alexandria database"}, "values": {"filled_shells": {"Zr 4d": {"electrons_per_atom": 3.2, "centre_eV": -1.75, "lower_mark_eV": -4.0, "upper_mark_eV": -0.3}, "Mn 3d": {"electrons_per_atom": 5.7, "centre_eV": -2.6, "lower_mark_eV": -3.9, "upper_mark_eV": -0.7}, "Fe 3d": {"electrons_per_atom": 6.7, "centre_eV": -2.34, "lower_mark_eV": -3.9, "upper_mark_eV": -0.5}}, "states_at_the_fermi_level_per_eV_per_atom": 0.98, "mean_states_per_eV_per_atom_in_ranges_from_the_fermi_level": {"−1.5 to 0 eV": 1.1, "−0.3 to 0 eV": 1.12, "0 to 0.3 eV": 0.93, "0 to 1.5 eV": 1.0}, "shares_at_the_fermi_level_percent": {"Mn 3d": 35, "Zr 4d": 32, "Fe 3d": 15, "the rest": 18}, "states_at_the_fermi_level_per_eV_per_atom_of_its_element": {"Zr 4d": 0.93, "Mn 3d": 0.69, "Fe 3d": 0.9}}, "ground_state": {"method": "r²SCAN", "program": "our DFT code", "energy_above_hull_meV_per_atom": 74, "magnetic_order": "antiferromagnetic"}, "notes_on_the_results": {"notes": ["Within 1.5 eV of the Fermi level the density of states, per eV and atom and averaged over about 0.1 eV, is highest (1.44) at −0.55 eV. It stays above half of that from −1.23 to +0.47 eV. Within 1.5 eV of the Fermi level it is lowest (0.58) at +0.55 eV.", "The remaining notes are on the crystal's structure and ground state.", "The crystal's relaxation began in space group R-3m with 6 atoms in the primitive cell, and didn't keep that symmetry.", "Against the structure on which the magnetic orders were first compared, the lowest one's relaxation strains the crystal by up to 2.9% and shifts atoms by up to 0.11 Å."]}, "run_times": {"this_property": ["Our DFT code, r²SCAN single point with density of states (12 atoms, 245 k-points, 1,521-point k-mesh for the density of states, spin-polarised): 2.2 min on 16 vCPUs (AMD EPYC)."]}}